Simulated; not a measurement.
{"formula": "Sr3Mo2O7", "space_group": "Immm", "property": "altermagnetism and spin splitting", "method": {"name": "r²SCAN+U (U = 2.7 eV on Mo)", "program": "dft", "known_error": "Its classing of a given order agreed with a second analysis for all 137 antiferromagnets in our tests, so it is as sure as the calculated order and structure."}, "notes": ["These values belong to the calculated collinear order, which may well not be the real one, and another order would have others.", "The remaining notes are on the crystal's structure and ground state.", "r²SCAN+U can choose the wrong magnetic order, or give one to a crystal that really has none.", "With a U, an order of the d orbitals can distort a crystal far more than it really does."], "caution": "The crystal's structure or ground state is in some doubt; see the notes after the results.", "values": {"is_altermagnet": false, "largest_spin_moment_within_a_sphere_μB": 1.01}, "structure": {"cell": {"a": 3.899, "b": 4.048, "c": 20.863}, "sites": [["Sr", "2a", 0, 0, 0], ["Sr", "4i", 0, 0, 0.1868], ["Mo", "4i", 0, 0, 0.4016], ["O", "2c", 0.5, 0.5, 0], ["O", "4i", 0, 0, 0.3028], ["O", "4j", 0.5, 0, 0.0974], ["O", "4j", 0.5, 0, 0.4024]], "relaxed_in": "r²SCAN+U (U = 2.7 eV on Mo)", "starting_structure": "a calculated one from the Materials Project"}, "ground_state": {"method": "r²SCAN+U", "program": "dft", "energy_above_hull_meV_per_atom": 19, "magnetic_order": "antiferromagnetic", "kind_of_order_is_decided_in_this_method": false}, "notes_on_the_results": {"notes": ["In the calculated order, spins are parallel out to 3.90 Å, and opposed in all of the Mo–Mo pairs at 4.05 Å and in all at 4.11 Å. The real crystal's pattern can be another.", "It isn't an altermagnet, since a translation takes one spin's atoms to the other's, which makes the two spins' bands the same at every k-point. None of the orders that were searched is one.", "The remaining notes are on the crystal's structure and ground state.", "The crystal's relaxation began in space group I4/mmm with 12 atoms in the primitive cell, and didn't keep that symmetry.", "Another structure of this formula, one built by analogy in space group P1, lies 18 meV per atom below the crystal.", "The magnetic order is in doubt, since the runs that ranked the orders may have filled the orbitals differently.", "The crystal comes out as a metal with its U, which suits insulators: a U favours moments, and an order of charges or orbitals that would open a gap can be missed."]}}